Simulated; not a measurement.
{"formula": "Ta2RuPdSn2", "space_group": "I-42d", "property": "band gap under pressure", "method": {"name": "r²SCAN, from cells of slightly less and more volume with the shape and atoms relaxed, at 0 K", "program": "dft", "known_error": "In our tests of r²SCAN on nine mostly stiff crystals without moments, the gap's dE/d ln V was on average 1.0 eV from the measured one and its dE/dP 7 meV per GPa, though a soft crystal's error per GPa can be many times that."}, "notes": ["The slopes leave out spin–orbit coupling, which can change them.", "The remaining notes are on the crystal's structure and ground state.", "In an intermetallic compound, boride, carbide or silicide of a transition metal, the gap in r²SCAN can be too wide as well as too narrow."], "caution": "Some of these results are doubtful; see the notes after them.", "values": {"gap_slope_with_pressure_meV_per_GPa": 4.4, "gap_slope_with_log_volume_eV": -0.75, "least_direct_gap_slope_with_log_volume_eV": 0.08, "hydrostatic_bulk_modulus_GPa": 171}, "structure": {"cell": {"a": 6.193, "c": 12.35}, "sites": [["Ta", "8d", 0.239, 0.25, 0.125], ["Ru", "4a", 0, 0, 0], ["Pd", "4b", 0, 0, 0.5], ["Sn", "8d", 0.7486, 0.25, 0.125]], "relaxed_in": "r²SCAN", "starting_structure": "a calculated one from the Open Quantum Materials Database"}, "ground_state": {"method": "r²SCAN", "program": "dft", "energy_above_hull_meV_per_atom": 50, "band_gap_eV": 0.92, "band_gap_with_spin_orbit_eV": 0.85, "magnetic_order": "none"}, "notes_on_the_results": {"notes": ["With 2% less and more volume (steps of 0.02 in ln V), and the shape and atoms relaxed, the pressure changes by +3.57 and −3.26 GPa, which is a bulk modulus of 171 GPa. Each 1% of volume changes a by 0.34% and c by 0.33%.", "The r²SCAN gap changes by +15 meV when squeezed and by −15 meV when stretched, so dE/d ln V is −0.75 eV and dE/dP is 4.4 meV per GPa.", "The least direct gap changes by −2 meV when squeezed and by +1 meV when stretched, so its dE/d ln V is 0.08 eV and its dE/dP is −0.5 meV per GPa.", "A slope of under 1 eV in the volume is within the method's error, so even its sign is unsure."]}, "run_times": {"this_property": ["r²SCAN relaxation in a fixed cell, 5 runs (12 atoms, 144 k-points): from 7 s (1 step) to 16 s (4 steps) on 16 vCPUs (AMD EPYC), summing to 59 s.", "r²SCAN single point with band energies, 3 runs (12 atoms, 5×5×5 k-mesh, bands at 32 k-points): 17 to 19 s each on 4 vCPUs (AMD EPYC), summing to 55 s.", "Together these used 19 vCPU-minutes."]}}